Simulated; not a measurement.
{"material": "amorphous Y₀.₆Dy₀.₄O₁.₅ on 4H-SiC", "family": "amorphous insulators on GaN and silicon carbide", "design": {"channel": "4H-SiC", "host": "Y", "guest": "Dy", "share": 0.4, "nitrogen": 0}, "what": "one periodic stack of partly crystallised Y₀.₆Dy₀.₄O₁.₅ and 4H-SiC(0001), with two interfaces", "formula": "Dy15Y23C120H24O69Si120", "method": "Quenched from the melt with the learned potential PET-MAD, and partly relaxed in r²SCAN (our DFT code) with the channel's inner planes held. The barriers use this stack's line-up, HSE06 edges for the channel, and dielectric-dependent PBE0 edges for the vibrating glass. The channel is two mirrored halves, whose backs are capped with hydrogen and face each other across a gap.", "check_against_measurements": {"summary": "Barriers for holes were compared with 18 photoemission values from three groups, mostly of simple oxides on GaN. A change of insulator within one group's values was 0.63 eV off, against 1.03 eV for predicting no change, but among the metal oxides alone it was hardly better than predicting no change. Barriers for electrons failed the same check (1.6 eV off, no better than no change), and oxynitrides, the interface's own dipole and the other properties are unchecked.", "properties": {"barrier for holes": {"bar": "missed, with an error in a change of 0.63 eV, where 0.5 was allowed and predicting no change gives 1.03", "least_change_taken_as_resolved": "0.65 eV"}}, "failed": {"barrier for electrons": "an error in a change of 1.63 eV, against a bar of 0.50 and 1.60 for predicting no change"}}, "known_limit": "Against 12 measured cases on GaN and SiC, ten of this method's conduction edges were within about 0.8 eV, as often high as low. MgO's was about 3 eV too low, and that of an oxide of Al and Ti 1.5 eV too high. So a change in the barrier for electrons between insulators was no better than predicting none. Where our DFT code holds a lanthanide's 4f shell in the core, it uses pslibrary's PAW files with an added f projector. That projector was set by agreement with VASP, so a repeat in VASP isn't wholly independent.", "caveats": ["The learned potential treated Dy as Y. DFT has Dy with its 4f shell in the core, so the edges leave out any 4f levels.", "By our own rule, a cell is partly crystallised if its cations' strongest Bragg peak is over half a perfect crystal's. Glassy ones have 0.15 to 0.4 of it, and some lie between.", "The hybrid's gaps of these glasses can miss those of real films by about 2 eV either way. Silica's is 9.9 eV against a measured 8.9 (Afanas'ev and Stesmans, 2000), and MgO's barriers on GaN are 2.3 eV for holes and 0.1 for electrons, against a measured 1.2 and 2.8 (Supardan and colleagues, 2019)."], "caution": "Some of these results are doubtful; see the notes after them.", "quench_ps": 13.8, "partly_crystallised": true, "strongest_bragg_peak_of_the_cations": 0.626, "barriers_ev": {"electrons": -0.566, "holes": 2.927}, "r2scan_gap_at_one_k_point_ev": 1.203, "largest_force_left_ev_angstrom": 0.098, "structure_from_learned_potential": {"lattice_angstrom": [[9.228, 5.328, 0.0], [-9.228, 5.328, 0.0], [0.0, 0.0, 47.963]], "sites_fractional": [["Si", 0.0039, 0.5059, 0.5721], ["Si", 0.1695, 0.8366, 0.5704], ["Si", 0.0016, 0.0024, 0.5728], ["Si", 0.168, 0.3363, 0.5708], ["Si", 0.338, 0.6732, 0.5712], ["Si", 0.3319, 0.1633, 0.5718], ["Si", 0.5006, 0.5012, 0.5717], ["Si", 0.6675, 0.831, 0.5721], ["Si", 0.507, 0.0027, 0.571], ["Si", 0.6633, 0.3337, 0.5723], ["Si", 0.8345, 0.6687, 0.57], ["Si", 0.8359, 0.1698, 0.5723], ["C", 0.1687, 0.6692, 0.558], ["C", 0.3379, 0.0012, 0.558], ["C", 0.1676, 0.1678, 0.5586], ["C", 0.3355, 0.5035, 0.5584], ["C", 0.505, 0.8361, 0.5579], ["C", 0.4981, 0.333, 0.5586], ["C", 0.6665, 0.6666, 0.5579], ["C", 0.8336, 0.0011, 0.5594], ["C", 0.6705, 0.1709, 0.5586], ["C", 0.8336, 0.4997, 0.5588], ["C", 0.002, 0.8366, 0.5581], ["C", 0.0005, 0.3365, 0.5587], ["Si", 0.1667, 0.6667, 0.5189], ["Si", 0.3343, 0.0003, 0.5189], ["Si", 0.1667, 0.1666, 0.5192], ["Si", 0.3338, 0.5005, 0.5191], ["Si", 0.501, 0.8338, 0.5189], ["Si", 0.4995, 0.3332, 0.5192], ["Si", 0.6662, 0.6667, 0.5188], ["Si", 0.8332, 0.0002, 0.5195], ["Si", 0.6675, 0.1676, 0.5191], ["Si", 0.8333, 0.4994, 0.5192], ["Si", 0.0004, 0.8343, 0.5189], ["Si", 0.9996, 0.3338, 0.5191], ["C", 0.1667, 0.5, 0.5059], ["C", 0.3333, 0.8333, 0.5059], ["C", 0.1667, 1.0, 0.5059], ["C", 0.3333, 0.3333, 0.5059], ["C", 0.5, 0.6667, 0.5059], ["C", 0.5, 0.1667, 0.5059], ["C", 0.6667, 0.5, 0.5059], ["C", 0.8333, 0.8333, 0.5059], ["C", 0.6667, 1.0, 0.5059], ["C", 0.8333, 0.3333, 0.5059], ["C", 0.0, 0.6667, 0.5059], ["C", 0.0, 0.1667, 0.5059], ["Si", 0.1667, 0.5, 0.4664], ["Si", 0.3333, 0.8333, 0.4664], ["Si", 0.1667, 1.0, 0.4664], ["Si", 0.3333, 0.3333, 0.4664], ["Si", 0.5, 0.6667, 0.4664], ["Si", 0.5, 0.1667, 0.4664], ["Si", 0.6667, 0.5, 0.4664], ["Si", 0.8333, 0.8333, 0.4664], ["Si", 0.6667, 1.0, 0.4664], ["Si", 0.8333, 0.3333, 0.4664], ["Si", 0.0, 0.6667, 0.4664], ["Si", 0.0, 0.1667, 0.4664], ["C", 0.1667, 0.6667, 0.4532], ["C", 0.3333, 0.0, 0.4532], ["C", 0.1667, 0.1667, 0.4532], ["C", 0.3333, 0.5, 0.4532], ["C", 0.5, 0.8333, 0.4532], ["C", 0.5, 0.3333, 0.4532], ["C", 0.6667, 0.6667, 0.4532], ["C", 0.8333, 0.0, 0.4532], ["C", 0.6667, 0.1667, 0.4532], ["C", 0.8333, 0.5, 0.4532], ["C", 0.0, 0.8333, 0.4532], ["C", 0.0, 0.3333, 0.4532], ["Si", 0.1667, 0.6667, 0.4139], ["Si", 0.3333, 0.0, 0.4139], ["Si", 0.1667, 0.1667, 0.4139], ["Si", 0.3333, 0.5, 0.4139], ["Si", 0.5, 0.8333, 0.4139], ["Si", 0.5, 0.3333, 0.4139], ["Si", 0.6667, 0.6667, 0.4139], ["Si", 0.8333, 0.0, 0.4139], ["Si", 0.6667, 0.1667, 0.4139], ["Si", 0.8333, 0.5, 0.4139], ["Si", 0.0, 0.8333, 0.4139], ["Si", 0.0, 0.3333, 0.4139], ["C", 1.0, 0.5, 0.4009], ["C", 0.1667, 0.8333, 0.4009], ["C", 0.0, 0.0, 0.4009], ["C", 0.1667, 0.3333, 0.4009], ["C", 0.3333, 0.6667, 0.4009], ["C", 0.3333, 0.1667, 0.4009], ["C", 0.5, 0.5, 0.4009], ["C", 0.6667, 0.8333, 0.4009], ["C", 0.5, 1.0, 0.4009], ["C", 0.6667, 0.3333, 0.4009], ["C", 0.8333, 0.6667, 0.4009], ["C", 0.8333, 0.1667, 0.4009], ["Si", 1.0, 0.5, 0.3614], ["Si", 0.1667, 0.8333, 0.3614], ["Si", 0.0, 0.0, 0.3614], ["Si", 0.1667, 0.3333, 0.3614], ["Si", 0.3333, 0.6667, 0.3614], ["Si", 0.3333, 0.1667, 0.3614], ["Si", 0.5, 0.5, 0.3614], ["Si", 0.6667, 0.8333, 0.3614], ["Si", 0.5, 1.0, 0.3614], ["Si", 0.6667, 0.3333, 0.3614], ["Si", 0.8333, 0.6667, 0.3614], ["Si", 0.8333, 0.1667, 0.3614], ["C", 0.1667, 0.6667, 0.3482], ["C", 0.3333, 0.0, 0.3482], ["C", 0.1667, 0.1667, 0.3482], ["C", 0.3333, 0.5, 0.3482], ["C", 0.5, 0.8333, 0.3482], ["C", 0.5, 0.3333, 0.3482], ["C", 0.6667, 0.6667, 0.3482], ["C", 0.8333, 0.0, 0.3482], ["C", 0.6667, 0.1667, 0.3482], ["C", 0.8333, 0.5, 0.3482], ["C", 0.0, 0.8333, 0.3482], ["C", 0.0, 0.3333, 0.3482], ["H", 0.1667, 0.6667, 0.3259], ["H", 0.3333, 0.0, 0.3259], ["H", 0.1667, 0.1667, 0.3259], ["H", 0.3333, 0.5, 0.3259], ["H", 0.5, 0.8333, 0.3259], ["H", 0.5, 0.3333, 0.3259], ["H", 0.6667, 0.6667, 0.3259], ["H", 0.8333, 0.0, 0.3259], ["H", 0.6667, 0.1667, 0.3259], ["H", 0.8333, 0.5, 0.3259], ["H", 0.0, 0.8333, 0.3259], ["H", 0.0, 0.3333, 0.3259], ["Si", 0.9947, 0.5042, 0.9992], ["Si", 0.1671, 0.8359, 0.9999], ["Si", 0.0043, 0.0014, 0.0019], ["Si", 0.16, 0.3304, 0.9983], ["Si", 0.3336, 0.6664, 0.9987], ["Si", 0.3318, 0.1687, 0.9986], ["Si", 0.4992, 0.5043, 0.9976], ["Si", 0.6708, 0.8397, 0.9996], ["Si", 0.4955, 0.9963, 0.9991], ["Si", 0.6627, 0.3387, 0.0004], ["Si", 0.8311, 0.673, 0.0008], ["Si", 0.8261, 0.1781, 0.001], ["C", 0.1663, 0.6677, 0.0122], ["C", 0.3327, 0.0024, 0.0126], ["C", 0.1676, 0.1699, 0.0134], ["C", 0.3296, 0.4984, 0.0116], ["C", 0.5, 0.8332, 0.0126], ["C", 0.4964, 0.3369, 0.0124], ["C", 0.6633, 0.6701, 0.013], ["C", 0.836, 0.009, 0.0124], ["C", 0.658, 0.1679, 0.0136], ["C", 0.8306, 0.5034, 0.0135], ["C", 0.0008, 0.8344, 0.0142], ["C", 0.9983, 0.3387, 0.0125], ["Si", 0.1667, 0.6666, 0.052], ["Si", 0.3335, 0.0007, 0.0521], ["Si", 0.1675, 0.1678, 0.0524], ["Si", 0.3328, 0.4995, 0.0516], ["Si", 0.4998, 0.8329, 0.0521], ["Si", 0.4991, 0.3341, 0.0519], ["Si", 0.6653, 0.6668, 0.0522], ["Si", 0.8337, 0.0017, 0.0523], ["Si", 0.6646, 0.1666, 0.0526], ["Si", 0.833, 0.5005, 0.0525], ["Si", 0.0005, 0.8333, 0.0529], ["Si", 0.0003, 0.3346, 0.0522], ["C", 0.1667, 0.5, 0.0655], ["C", 0.3333, 0.8333, 0.0655], ["C", 0.1667, 1.0, 0.0655], ["C", 0.3333, 0.3333, 0.0655], ["C", 0.5, 0.6667, 0.0655], ["C", 0.5, 0.1667, 0.0655], ["C", 0.6667, 0.5, 0.0655], ["C", 0.8333, 0.8333, 0.0655], ["C", 0.6667, 1.0, 0.0655], ["C", 0.8333, 0.3333, 0.0655], ["C", 0.0, 0.6667, 0.0655], ["C", 0.0, 0.1667, 0.0655], ["Si", 0.1667, 0.5, 0.105], ["Si", 0.3333, 0.8333, 0.105], ["Si", 0.1667, 1.0, 0.105], ["Si", 0.3333, 0.3333, 0.105], ["Si", 0.5, 0.6667, 0.105], ["Si", 0.5, 0.1667, 0.105], ["Si", 0.6667, 0.5, 0.105], ["Si", 0.8333, 0.8333, 0.105], ["Si", 0.6667, 1.0, 0.105], ["Si", 0.8333, 0.3333, 0.105], ["Si", 0.0, 0.6667, 0.105], ["Si", 0.0, 0.1667, 0.105], ["C", 0.1667, 0.6667, 0.1181], ["C", 0.3333, 0.0, 0.1181], ["C", 0.1667, 0.1667, 0.1181], ["C", 0.3333, 0.5, 0.1181], ["C", 0.5, 0.8333, 0.1181], ["C", 0.5, 0.3333, 0.1181], ["C", 0.6667, 0.6667, 0.1181], ["C", 0.8333, 0.0, 0.1181], ["C", 0.6667, 0.1667, 0.1181], ["C", 0.8333, 0.5, 0.1181], ["C", 0.0, 0.8333, 0.1181], ["C", 0.0, 0.3333, 0.1181], ["Si", 0.1667, 0.6667, 0.1575], ["Si", 0.3333, 0.0, 0.1575], ["Si", 0.1667, 0.1667, 0.1575], ["Si", 0.3333, 0.5, 0.1575], ["Si", 0.5, 0.8333, 0.1575], ["Si", 0.5, 0.3333, 0.1575], ["Si", 0.6667, 0.6667, 0.1575], ["Si", 0.8333, 0.0, 0.1575], ["Si", 0.6667, 0.1667, 0.1575], ["Si", 0.8333, 0.5, 0.1575], ["Si", 0.0, 0.8333, 0.1575], ["Si", 0.0, 0.3333, 0.1575], ["C", 1.0, 0.5, 0.1705], ["C", 0.1667, 0.8333, 0.1705], ["C", 0.0, 0.0, 0.1705], ["C", 0.1667, 0.3333, 0.1705], ["C", 0.3333, 0.6667, 0.1705], ["C", 0.3333, 0.1667, 0.1705], ["C", 0.5, 0.5, 0.1705], ["C", 0.6667, 0.8333, 0.1705], ["C", 0.5, 1.0, 0.1705], ["C", 0.6667, 0.3333, 0.1705], ["C", 0.8333, 0.6667, 0.1705], ["C", 0.8333, 0.1667, 0.1705], ["Si", 1.0, 0.5, 0.21], ["Si", 0.1667, 0.8333, 0.21], ["Si", 0.0, 0.0, 0.21], ["Si", 0.1667, 0.3333, 0.21], ["Si", 0.3333, 0.6667, 0.21], ["Si", 0.3333, 0.1667, 0.21], ["Si", 0.5, 0.5, 0.21], ["Si", 0.6667, 0.8333, 0.21], ["Si", 0.5, 1.0, 0.21], ["Si", 0.6667, 0.3333, 0.21], ["Si", 0.8333, 0.6667, 0.21], ["Si", 0.8333, 0.1667, 0.21], ["C", 0.1667, 0.6667, 0.2231], ["C", 0.3333, 0.0, 0.2231], ["C", 0.1667, 0.1667, 0.2231], ["C", 0.3333, 0.5, 0.2231], ["C", 0.5, 0.8333, 0.2231], ["C", 0.5, 0.3333, 0.2231], ["C", 0.6667, 0.6667, 0.2231], ["C", 0.8333, 0.0, 0.2231], ["C", 0.6667, 0.1667, 0.2231], ["C", 0.8333, 0.5, 0.2231], ["C", 0.0, 0.8333, 0.2231], ["C", 0.0, 0.3333, 0.2231], ["H", 0.1667, 0.6667, 0.2454], ["H", 0.3333, 0.0, 0.2454], ["H", 0.1667, 0.1667, 0.2454], ["H", 0.3333, 0.5, 0.2454], ["H", 0.5, 0.8333, 0.2454], ["H", 0.5, 0.3333, 0.2454], ["H", 0.6667, 0.6667, 0.2454], ["H", 0.8333, 0.0, 0.2454], ["H", 0.6667, 0.1667, 0.2454], ["H", 0.8333, 0.5, 0.2454], ["H", 0.0, 0.8333, 0.2454], ["H", 0.0, 0.3333, 0.2454], ["O", 0.3598, 0.5802, 0.8365], ["Dy", 0.5272, 0.803, 0.9329], ["O", 0.6165, 0.0733, 0.742], ["Dy", 0.8825, 0.3662, 0.879], ["O", 0.8595, 0.0643, 0.6687], ["O", 0.4962, 0.5051, 0.9634], ["O", 0.3498, 0.8796, 0.7143], ["Dy", 0.9558, 0.9345, 0.6952], ["O", 0.3444, 0.7808, 0.9104], ["O", 0.984, 0.0546, 0.9096], ["Y", 0.0032, 0.7295, 0.635], ["O", 0.7521, 0.2809, 0.6805], ["O", 0.3353, 0.4452, 0.7603], ["O", 0.6914, 0.8609, 0.9656], ["O", 0.0095, 0.7465, 0.9171], ["O", 0.2858, 0.3625, 0.6523], ["O", 0.2611, 0.4115, 0.8957], ["Y", 0.7939, 0.9633, 0.8802], ["O", 0.5076, 0.5027, 0.606], ["Y", 0.3557, 0.9516, 0.635], ["Dy", 0.9511, 0.2685, 0.6943], ["Dy", 0.567, 0.5886, 0.7649], ["O", 0.0037, 0.0107, 0.6065], ["O", 0.8912, 0.0672, 0.7939], ["O", 0.6509, 0.3283, 0.6067], ["Y", 0.9098, 0.2548, 0.8155], ["O", 0.8971, 0.1851, 0.8605], ["Y", 0.297, 0.3988, 0.8088], ["Y", 0.7418, 0.3151, 0.7499], ["O", 0.7746, 0.597, 0.8547], ["Dy", 0.0651, 0.1758, 0.6381], ["Dy", 0.7893, 0.0061, 0.7553], ["O", 0.836, 0.1731, 0.6073], ["O", 0.572, 0.7937, 0.761], ["O", 0.9821, 0.5121, 0.9648], ["Y", 0.7722, 0.5113, 0.8123], ["Dy", 0.7456, 0.4833, 0.694], ["O", 0.6655, 0.818, 0.6067], ["O", 0.7544, 0.8629, 0.8376], ["O", 0.8093, 0.1956, 0.9672], ["O", 0.5742, 0.3129, 0.7195], ["O", 0.5246, 0.0052, 0.605], ["Y", 0.1637, 0.6857, 0.6997], ["O", 0.1099, 0.4272, 0.7967], ["O", 0.6996, 0.0275, 0.9169], ["O", 0.6644, 0.3479, 0.9662], ["Y", 0.6825, 0.655, 0.6358], ["O", 0.0108, 0.5179, 0.6068], ["O", 0.1976, 0.7427, 0.8508], ["Y", 0.8837, 0.0682, 0.9473], ["Y", 0.3262, 0.3654, 0.6956], ["O", 0.1434, 0.3101, 0.9641], ["Dy", 0.1313, 0.6396, 0.8124], ["O", 0.4949, 0.9841, 0.965], ["O", 0.1886, 0.6927, 0.7638], ["O", 0.7555, 0.3069, 0.7946], ["Y", 0.1401, 0.9765, 0.9348], ["Y", 0.5983, 0.6509, 0.8491], ["Y", 0.4558, 0.316, 0.6351], ["O", 0.1583, 0.1941, 0.8288], ["Dy", 0.1531, 0.1862, 0.8771], ["O", 0.9239, 0.244, 0.7413], ["Y", 0.164, 0.6684, 0.9381], ["O", 0.0196, 0.3563, 0.653], ["O", 0.1893, 0.7172, 0.6555], ["O", 0.013, 0.9952, 0.9679], ["O", 0.0194, 0.9368, 0.8627], ["Y", 0.2866, 0.6227, 0.8774], ["Y", 0.423, 0.8686, 0.7539], ["O", 0.8184, 0.5346, 0.6514], ["O", 0.878, 0.8185, 0.6565], ["O", 0.5547, 0.5137, 0.8074], ["O", 0.5614, 0.4977, 0.6727], ["Dy", 0.9724, 0.951, 0.8198], ["O", 0.3284, 0.1481, 0.6059], ["O", 0.5827, 0.7445, 0.8894], ["O", 0.7485, 0.5426, 0.7619], ["O", 0.9778, 0.7336, 0.8007], ["O", 0.1725, 0.8425, 0.6043], ["O", 0.2844, 0.16, 0.9082], ["O", 0.9414, 0.5051, 0.7266], ["Y", 0.3245, 0.3469, 0.9366], ["O", 0.1635, 0.3425, 0.6046], ["O", 0.0115, 0.764, 0.7045], ["O", 0.7281, 0.3498, 0.909], ["Dy", 0.9629, 0.7139, 0.7512], ["O", 0.1161, 0.1695, 0.6941], ["Y", 0.8304, 0.3538, 0.6342], ["Y", 0.5239, 0.1002, 0.6962], ["Dy", 0.217, 0.528, 0.6344], ["O", 0.1726, 0.8388, 0.9658], ["O", 0.3953, 0.1345, 0.664], ["Dy", 0.6222, 0.168, 0.9384], ["O", 0.5234, 0.9584, 0.6621], ["O", 0.1982, 0.4813, 0.7053], ["O", 0.3378, 0.6679, 0.9644], ["O", 0.3448, 0.6864, 0.6047], ["O", 0.3242, 0.1667, 0.9643], ["O", 0.8272, 0.6845, 0.9676], ["O", 0.834, 0.6715, 0.6037], ["Dy", 0.6906, 0.987, 0.6351], ["Y", 0.0063, 0.7284, 0.8717], ["O", 0.8764, 0.871, 0.7391], ["Y", 0.818, 0.5372, 0.9392], ["Y", 0.1307, 0.4551, 0.751], ["O", 0.9377, 0.4713, 0.8366], ["O", 0.0628, 0.5419, 0.8966]]}, "structure_after_r2scan": {"lattice_angstrom": [[9.228, 5.328, 0.0], [-9.228, 5.328, 0.0], [0.0, 0.0, 47.963]], "sites_fractional": [["Si", 0.0039, 0.5027, 0.5715], ["Si", 0.171, 0.8365, 0.5712], ["Si", 0.9972, 0.998, 0.5719], ["Si", 0.1675, 0.3334, 0.5702], ["Si", 0.3373, 0.672, 0.5716], ["Si", 0.3278, 0.1635, 0.5719], ["Si", 0.5016, 0.4979, 0.5727], ["Si", 0.6664, 0.8254, 0.5718], ["Si", 0.5101, 0.0019, 0.571], ["Si", 0.6649, 0.3303, 0.5716], ["Si", 0.8354, 0.6656, 0.5702], ["Si", 0.836, 0.1669, 0.5706], ["C", 0.169, 0.6685, 0.5584], ["C", 0.3388, 0.0018, 0.559], ["C", 0.1643, 0.1648, 0.558], ["C", 0.3364, 0.5023, 0.5592], ["C", 0.5041, 0.833, 0.5582], ["C", 0.4979, 0.3307, 0.5591], ["C", 0.667, 0.6625, 0.5582], ["C", 0.8309, 0.9968, 0.5587], ["C", 0.6709, 0.1688, 0.5578], ["C", 0.834, 0.4977, 0.5586], ["C", 0.0025, 0.8342, 0.5584], ["C", 0.0015, 0.3348, 0.5581], ["Si", 0.1669, 0.6669, 0.519], ["Si", 0.3345, 0.0005, 0.5192], ["Si", 0.166, 0.166, 0.5189], ["Si", 0.3344, 0.5007, 0.5193], ["Si", 0.5009, 0.8331, 0.5189], ["Si", 0.4994, 0.3328, 0.5193], ["Si", 0.6662, 0.6657, 0.5189], ["Si", 0.8324, 0.9991, 0.5191], ["Si", 0.6673, 0.1671, 0.5187], ["Si", 0.8334, 0.4991, 0.519], ["Si", 0.0006, 0.8338, 0.519], ["Si", 0.9999, 0.3337, 0.5188], ["C", 0.1667, 0.5, 0.5059], ["C", 0.3333, 0.8333, 0.5059], ["C", 0.1667, 1.0, 0.5059], ["C", 0.3333, 0.3333, 0.5059], ["C", 0.5, 0.6667, 0.5059], ["C", 0.5, 0.1667, 0.5059], ["C", 0.6667, 0.5, 0.5059], ["C", 0.8333, 0.8333, 0.5059], ["C", 0.6667, 1.0, 0.5059], ["C", 0.8333, 0.3333, 0.5059], ["C", 0.0, 0.6667, 0.5059], ["C", 0.0, 0.1667, 0.5059], ["Si", 0.1667, 0.5, 0.4664], ["Si", 0.3333, 0.8333, 0.4664], ["Si", 0.1667, 1.0, 0.4664], ["Si", 0.3333, 0.3333, 0.4664], ["Si", 0.5, 0.6667, 0.4664], ["Si", 0.5, 0.1667, 0.4664], ["Si", 0.6667, 0.5, 0.4664], ["Si", 0.8333, 0.8333, 0.4664], ["Si", 0.6667, 1.0, 0.4664], ["Si", 0.8333, 0.3333, 0.4664], ["Si", 0.0, 0.6667, 0.4664], ["Si", 0.0, 0.1667, 0.4664], ["C", 0.1667, 0.6667, 0.4532], ["C", 0.3333, 0.0, 0.4532], ["C", 0.1667, 0.1667, 0.4532], ["C", 0.3333, 0.5, 0.4532], ["C", 0.5, 0.8333, 0.4532], ["C", 0.5, 0.3333, 0.4532], ["C", 0.6667, 0.6667, 0.4532], ["C", 0.8333, 0.0, 0.4532], ["C", 0.6667, 0.1667, 0.4532], ["C", 0.8333, 0.5, 0.4532], ["C", 0.0, 0.8333, 0.4532], ["C", 0.0, 0.3333, 0.4532], ["Si", 0.1667, 0.6667, 0.4139], ["Si", 0.3333, 0.0, 0.4139], ["Si", 0.1667, 0.1667, 0.4139], ["Si", 0.3333, 0.5, 0.4139], ["Si", 0.5, 0.8333, 0.4139], ["Si", 0.5, 0.3333, 0.4139], ["Si", 0.6667, 0.6667, 0.4139], ["Si", 0.8333, 0.0, 0.4139], ["Si", 0.6667, 0.1667, 0.4139], ["Si", 0.8333, 0.5, 0.4139], ["Si", 0.0, 0.8333, 0.4139], ["Si", 0.0, 0.3333, 0.4139], ["C", 1.0, 0.5, 0.4009], ["C", 0.1667, 0.8333, 0.4009], ["C", 0.0, 0.0, 0.4009], ["C", 0.1667, 0.3333, 0.4009], ["C", 0.3333, 0.6667, 0.4009], ["C", 0.3333, 0.1667, 0.4009], ["C", 0.5, 0.5, 0.4009], ["C", 0.6667, 0.8333, 0.4009], ["C", 0.5, 1.0, 0.4009], ["C", 0.6667, 0.3333, 0.4009], ["C", 0.8333, 0.6667, 0.4009], ["C", 0.8333, 0.1667, 0.4009], ["Si", 1.0, 0.5, 0.3614], ["Si", 0.1667, 0.8333, 0.3614], ["Si", 0.0, 0.0, 0.3614], ["Si", 0.1667, 0.3333, 0.3614], ["Si", 0.3333, 0.6667, 0.3614], ["Si", 0.3333, 0.1667, 0.3614], ["Si", 0.5, 0.5, 0.3614], ["Si", 0.6667, 0.8333, 0.3614], ["Si", 0.5, 1.0, 0.3614], ["Si", 0.6667, 0.3333, 0.3614], ["Si", 0.8333, 0.6667, 0.3614], ["Si", 0.8333, 0.1667, 0.3614], ["C", 0.1667, 0.6667, 0.3482], ["C", 0.3333, 0.0, 0.3482], ["C", 0.1667, 0.1667, 0.3482], ["C", 0.3333, 0.5, 0.3482], ["C", 0.5, 0.8333, 0.3482], ["C", 0.5, 0.3333, 0.3482], ["C", 0.6667, 0.6667, 0.3482], ["C", 0.8333, 0.0, 0.3482], ["C", 0.6667, 0.1667, 0.3482], ["C", 0.8333, 0.5, 0.3482], ["C", 0.0, 0.8333, 0.3482], ["C", 0.0, 0.3333, 0.3482], ["H", 0.1667, 0.6667, 0.3259], ["H", 0.3333, 0.0, 0.3259], ["H", 0.1667, 0.1667, 0.3259], ["H", 0.3333, 0.5, 0.3259], ["H", 0.5, 0.8333, 0.3259], ["H", 0.5, 0.3333, 0.3259], ["H", 0.6667, 0.6667, 0.3259], ["H", 0.8333, 0.0, 0.3259], ["H", 0.6667, 0.1667, 0.3259], ["H", 0.8333, 0.5, 0.3259], ["H", 0.0, 0.8333, 0.3259], ["H", 0.0, 0.3333, 0.3259], ["Si", 0.9954, 0.5001, 0.9996], ["Si", 0.1672, 0.8312, 0.0007], ["Si", 0.0032, 0.9989, 0.0019], ["Si", 0.1616, 0.3291, 0.9987], ["Si", 0.3341, 0.6648, 0.9999], ["Si", 0.3302, 0.164, 0.9996], ["Si", 0.4984, 0.5029, 0.9976], ["Si", 0.6692, 0.8367, 0.0006], ["Si", 0.4934, 0.9945, 0.0001], ["Si", 0.6627, 0.3343, 0.0002], ["Si", 0.8307, 0.6692, 0.0], ["Si", 0.8266, 0.1726, 0.0007], ["C", 0.1658, 0.664, 0.0128], ["C", 0.3309, 0.9991, 0.0134], ["C", 0.1664, 0.1671, 0.0135], ["C", 0.3303, 0.4967, 0.0121], ["C", 0.4998, 0.832, 0.0132], ["C", 0.4966, 0.3349, 0.0119], ["C", 0.6638, 0.6673, 0.0127], ["C", 0.8354, 0.0055, 0.0126], ["C", 0.6597, 0.1658, 0.0134], ["C", 0.8306, 0.5007, 0.013], ["C", 0.9998, 0.8314, 0.0137], ["C", 0.9977, 0.3346, 0.0123], ["Si", 0.1664, 0.6658, 0.0523], ["Si", 0.3329, 0.0001, 0.0525], ["Si", 0.1671, 0.1672, 0.0525], ["Si", 0.3329, 0.499, 0.0518], ["Si", 0.4998, 0.8328, 0.0524], ["Si", 0.4991, 0.3339, 0.0518], ["Si", 0.6654, 0.666, 0.0522], ["Si", 0.8339, 0.0014, 0.0524], ["Si", 0.6651, 0.1664, 0.0526], ["Si", 0.8329, 0.5001, 0.0523], ["Si", 0.0001, 0.8327, 0.0527], ["Si", 1.0, 0.3338, 0.0521], ["C", 0.1667, 0.5, 0.0655], ["C", 0.3333, 0.8333, 0.0655], ["C", 0.1667, 1.0, 0.0655], ["C", 0.3333, 0.3333, 0.0655], ["C", 0.5, 0.6667, 0.0655], ["C", 0.5, 0.1667, 0.0655], ["C", 0.6667, 0.5, 0.0655], ["C", 0.8333, 0.8333, 0.0655], ["C", 0.6667, 1.0, 0.0655], ["C", 0.8333, 0.3333, 0.0655], ["C", 0.0, 0.6667, 0.0655], ["C", 0.0, 0.1667, 0.0655], ["Si", 0.1667, 0.5, 0.105], ["Si", 0.3333, 0.8333, 0.105], ["Si", 0.1667, 1.0, 0.105], ["Si", 0.3333, 0.3333, 0.105], ["Si", 0.5, 0.6667, 0.105], ["Si", 0.5, 0.1667, 0.105], ["Si", 0.6667, 0.5, 0.105], ["Si", 0.8333, 0.8333, 0.105], ["Si", 0.6667, 1.0, 0.105], ["Si", 0.8333, 0.3333, 0.105], ["Si", 0.0, 0.6667, 0.105], ["Si", 0.0, 0.1667, 0.105], ["C", 0.1667, 0.6667, 0.1181], ["C", 0.3333, 0.0, 0.1181], ["C", 0.1667, 0.1667, 0.1181], ["C", 0.3333, 0.5, 0.1181], ["C", 0.5, 0.8333, 0.1181], ["C", 0.5, 0.3333, 0.1181], ["C", 0.6667, 0.6667, 0.1181], ["C", 0.8333, 0.0, 0.1181], ["C", 0.6667, 0.1667, 0.1181], ["C", 0.8333, 0.5, 0.1181], ["C", 0.0, 0.8333, 0.1181], ["C", 0.0, 0.3333, 0.1181], ["Si", 0.1667, 0.6667, 0.1575], ["Si", 0.3333, 0.0, 0.1575], ["Si", 0.1667, 0.1667, 0.1575], ["Si", 0.3333, 0.5, 0.1575], ["Si", 0.5, 0.8333, 0.1575], ["Si", 0.5, 0.3333, 0.1575], ["Si", 0.6667, 0.6667, 0.1575], ["Si", 0.8333, 0.0, 0.1575], ["Si", 0.6667, 0.1667, 0.1575], ["Si", 0.8333, 0.5, 0.1575], ["Si", 0.0, 0.8333, 0.1575], ["Si", 0.0, 0.3333, 0.1575], ["C", 1.0, 0.5, 0.1705], ["C", 0.1667, 0.8333, 0.1705], ["C", 0.0, 0.0, 0.1705], ["C", 0.1667, 0.3333, 0.1705], ["C", 0.3333, 0.6667, 0.1705], ["C", 0.3333, 0.1667, 0.1705], ["C", 0.5, 0.5, 0.1705], ["C", 0.6667, 0.8333, 0.1705], ["C", 0.5, 1.0, 0.1705], ["C", 0.6667, 0.3333, 0.1705], ["C", 0.8333, 0.6667, 0.1705], ["C", 0.8333, 0.1667, 0.1705], ["Si", 1.0, 0.5, 0.21], ["Si", 0.1667, 0.8333, 0.21], ["Si", 0.0, 0.0, 0.21], ["Si", 0.1667, 0.3333, 0.21], ["Si", 0.3333, 0.6667, 0.21], ["Si", 0.3333, 0.1667, 0.21], ["Si", 0.5, 0.5, 0.21], ["Si", 0.6667, 0.8333, 0.21], ["Si", 0.5, 1.0, 0.21], ["Si", 0.6667, 0.3333, 0.21], ["Si", 0.8333, 0.6667, 0.21], ["Si", 0.8333, 0.1667, 0.21], ["C", 0.1667, 0.6667, 0.2231], ["C", 0.3333, 0.0, 0.2231], ["C", 0.1667, 0.1667, 0.2231], ["C", 0.3333, 0.5, 0.2231], ["C", 0.5, 0.8333, 0.2231], ["C", 0.5, 0.3333, 0.2231], ["C", 0.6667, 0.6667, 0.2231], ["C", 0.8333, 0.0, 0.2231], ["C", 0.6667, 0.1667, 0.2231], ["C", 0.8333, 0.5, 0.2231], ["C", 0.0, 0.8333, 0.2231], ["C", 0.0, 0.3333, 0.2231], ["H", 0.1667, 0.6667, 0.2454], ["H", 0.3333, 0.0, 0.2454], ["H", 0.1667, 0.1667, 0.2454], ["H", 0.3333, 0.5, 0.2454], ["H", 0.5, 0.8333, 0.2454], ["H", 0.5, 0.3333, 0.2454], ["H", 0.6667, 0.6667, 0.2454], ["H", 0.8333, 0.0, 0.2454], ["H", 0.6667, 0.1667, 0.2454], ["H", 0.8333, 0.5, 0.2454], ["H", 0.0, 0.8333, 0.2454], ["H", 0.0, 0.3333, 0.2454], ["O", 0.3843, 0.5308, 0.8425], ["Dy", 0.5287, 0.7439, 0.9341], ["O", 0.6302, 0.0475, 0.7416], ["Dy", 0.8427, 0.3581, 0.8741], ["O", 0.8956, 0.0512, 0.6665], ["O", 0.4938, 0.5091, 0.9626], ["O", 0.3838, 0.8425, 0.7119], ["Dy", 0.9845, 0.9204, 0.6956], ["O", 0.3449, 0.714, 0.9094], ["O", 0.9655, 0.0298, 0.9058], ["Y", 0.0089, 0.6992, 0.6336], ["O", 0.7653, 0.2508, 0.679], ["O", 0.3535, 0.4213, 0.7603], ["O", 0.6875, 0.8534, 0.9665], ["O", 0.0313, 0.7387, 0.9165], ["O", 0.3047, 0.3473, 0.6529], ["O", 0.2463, 0.3695, 0.8973], ["Y", 0.7698, 0.948, 0.8798], ["O", 0.5092, 0.4944, 0.6075], ["Y", 0.3703, 0.8973, 0.6344], ["Dy", 0.974, 0.2477, 0.6924], ["Dy", 0.5829, 0.568, 0.7653], ["O", 0.986, 0.9986, 0.6058], ["O", 0.8875, 0.0341, 0.7938], ["O", 0.657, 0.3201, 0.6061], ["Y", 0.9297, 0.234, 0.8157], ["O", 0.8449, 0.1624, 0.858], ["Y", 0.3123, 0.3759, 0.8103], ["Y", 0.7541, 0.2884, 0.7481], ["O", 0.7871, 0.5385, 0.8565], ["Dy", 0.0965, 0.164, 0.6356], ["Dy", 0.7997, 0.9823, 0.7541], ["O", 0.8404, 0.1706, 0.6053], ["O", 0.5862, 0.7724, 0.7619], ["O", 0.9863, 0.5035, 0.9648], ["Y", 0.7839, 0.4832, 0.8094], ["Dy", 0.7457, 0.4472, 0.6927], ["O", 0.6659, 0.8037, 0.6065], ["O", 0.7683, 0.8233, 0.8408], ["O", 0.8094, 0.1813, 0.9661], ["O", 0.5798, 0.2738, 0.7179], ["O", 0.5375, 0.0044, 0.6048], ["Y", 0.1775, 0.6628, 0.7003], ["O", 0.1395, 0.4181, 0.7969], ["O", 0.6771, 0.9891, 0.9174], ["O", 0.6643, 0.3368, 0.9658], ["Y", 0.6906, 0.6413, 0.637], ["O", 0.0107, 0.5106, 0.6064], ["O", 0.2137, 0.7129, 0.8491], ["Y", 0.8707, 0.0458, 0.9456], ["Y", 0.3456, 0.3522, 0.6964], ["O", 0.1525, 0.3127, 0.9644], ["Dy", 0.1387, 0.6225, 0.8101], ["O", 0.4843, 0.983, 0.9664], ["O", 0.1978, 0.6671, 0.7609], ["O", 0.7704, 0.2829, 0.7924], ["Y", 0.1381, 0.9577, 0.9373], ["Y", 0.6179, 0.6095, 0.8543], ["Y", 0.4723, 0.2925, 0.6341], ["O", 0.1377, 0.1801, 0.8292], ["Dy", 0.1525, 0.1497, 0.8781], ["O", 0.9387, 0.229, 0.7406], ["Y", 0.17, 0.6544, 0.9387], ["O", 0.037, 0.3445, 0.6521], ["O", 0.1925, 0.6845, 0.6559], ["O", 0.0099, 0.992, 0.9676], ["O", 0.0639, 0.9206, 0.859], ["Y", 0.2591, 0.5613, 0.877], ["Y", 0.4373, 0.8438, 0.7528], ["O", 0.8115, 0.5059, 0.6503], ["O", 0.8955, 0.7881, 0.6591], ["O", 0.5725, 0.4907, 0.8075], ["O", 0.5708, 0.4823, 0.675], ["Dy", 0.9743, 0.921, 0.8197], ["O", 0.3084, 0.1589, 0.6061], ["O", 0.6207, 0.7114, 0.8935], ["O", 0.7575, 0.515, 0.7613], ["O", 0.9863, 0.713, 0.7991], ["O", 0.179, 0.8433, 0.6056], ["O", 0.2815, 0.1302, 0.9093], ["O", 0.9416, 0.4947, 0.7227], ["Y", 0.3233, 0.3268, 0.9381], ["O", 0.1648, 0.3357, 0.6042], ["O", 0.0791, 0.7924, 0.7097], ["O", 0.7109, 0.3329, 0.9092], ["Dy", 0.9741, 0.6936, 0.7496], ["O", 0.1377, 0.1563, 0.6971], ["Y", 0.842, 0.3369, 0.6328], ["Y", 0.5402, 0.0658, 0.6935], ["Dy", 0.2391, 0.51, 0.6344], ["O", 0.1736, 0.8248, 0.9665], ["O", 0.4165, 0.0985, 0.6603], ["Dy", 0.6202, 0.1483, 0.939], ["O", 0.5502, 0.9215, 0.6607], ["O", 0.2118, 0.4607, 0.706], ["O", 0.3404, 0.6649, 0.9656], ["O", 0.3427, 0.6884, 0.6057], ["O", 0.3196, 0.1554, 0.9653], ["O", 0.8279, 0.6741, 0.9663], ["O", 0.8383, 0.6649, 0.6042], ["Dy", 0.7257, 0.9833, 0.6329], ["Y", 0.0319, 0.7125, 0.8719], ["O", 0.878, 0.8404, 0.7373], ["Y", 0.8202, 0.5199, 0.9393], ["Y", 0.1516, 0.4301, 0.7511], ["O", 0.9562, 0.4532, 0.8316], ["O", 0.0382, 0.5103, 0.8937]]}, "definitions": "The barrier for holes is the channel's valence edge less the insulator's, and that for electrons is the insulator's conduction edge less the channel's. By our own rule, the glass's valence edge passes over one filled level for every 20 anions, which in oxides usually puts it 0.2 to 0.7 eV under the highest, and with nitrogen can put it further. Its conduction edge passes over up to as many empty levels that are spread over fewer than ten atoms.", "notes_on_the_results": {"caveats": ["Half or more of this design's stacks partly crystallised, so its mean barriers aren't those of a wholly amorphous insulator."]}, "run_times": ["r²SCAN and HSE06 on the channel's crystal in our DFT code (8 atoms): 8 s on 16 vCPUs (Intel Xeon).", "melt, quench and vibrations of the glass with PET-MAD, 6 runs (100 atoms): 1,323 to 1,391 s each on 4 vCPUs (AMD EPYC, Intel Xeon).", "r²SCAN relaxation of the glass in our DFT code, 6 runs (100 atoms): 88 to 778 s each on 16 vCPUs (AMD EPYC, Intel Xeon).", "levels of the glass in our DFT code, once with HSE06 and twice with dielectric-dependent PBE0, 6 runs (100 atoms): 237 to 447 s each on 16 vCPUs (AMD EPYC, Intel Xeon).", "melt and quench of the insulator on the channel with PET-MAD, 10 runs (275 atoms): 742 to 2,177 s each on 16 vCPUs (AMD EPYC, Intel Xeon).", "r²SCAN relaxation of the stack in our DFT code, 10 runs (371 atoms): 262 to 1,004 s each on 16 vCPUs (AMD EPYC, Intel Xeon)."]}